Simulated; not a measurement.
{"film": "amorphous ZrO₂", "guest": "Mg", "method": "Plane-wave PAW DFT in our DFT code, at Γ, in fixed periodic cells with one added atom of the guest. Many starts were proposed by a learned potential, and r²SCAN found every structure here, with a cutoff of 330 eV, coarse grids and a held total spin. Energies are single points at those structures, with a free spin and the program's search for lower electronic states, in r²SCAN, r²SCAN+rVV10 and PBEsol at 570 eV, and in HSE06 and DD-PBE0 at 510 eV. (The cutoffs are smooth, and the program's warnings quote their upper ends, 10% higher.) Another method may prefer another site, spin or path than r²SCAN's. DD-PBE0 is PBE0 with 1/ε∞ of exact exchange, here 0.22. A full shell with a wide gap was tested for a magnetic state only in r²SCAN. There is no spin–orbit coupling, and no thermal or zero-point term. A cell's highest filled and lowest empty Kohn–Sham levels are given where they lie at the guest, shifted for its images, which can put them outside the gap.", "cells": "The film is modelled by 6 periodic cells, with no surface, which were chosen from 12 for a low energy and a wide gap. First the learned potential PET-MAD-S 1.6 quenched them from the melt at a median rate of about 70 K/ps, with springs to keep hot anions from pairing. r²SCAN, in an earlier build of our DFT code, then aged each by keeping whichever of over 100 local disturbances lowered it, and r²SCAN+rVV10 relaxed it to zero stress. This record uses 3 of them.", "check_against_measurements": "We found no measured energy of solution or charge level to check these against. Ten ions' bonds in silica, two silicate glasses and As₂Se₃ were a mean of 3.7% from those in X-ray absorption, and mostly too long, which missed our mark of 3%. The measured ions have compensating charges nearby, which these lack, and six are in a glass of another composition.", "known_errors": "Cells scatter by a median 0.14 eV, and in 10 trials another seed's first search moved the stablest energy by a mean of 0.15 eV (each about 6% of a typical one), and at worst by 0.65 eV. In cells four times as large, 9 energies at charge +1 moved by a mean of 0.02 eV (about 1%), 16 at +2 by 0.10 eV (2%), and 10 at higher charges by 0.25 eV (5%), and at worst by 0.53 eV. About a tenth of charged sites have a potential that is centred away from the guest, and can be further off. VASP's r²SCAN, at the same structures, differed from 21 energies of solution by a mean of 0.04 eV (1.5%). A search twice as hard found a site over 0.1 eV lower for 16 of 81 charges, and ended that much higher for 3. Real films have rarer and deeper sites, and other defects, than a few small cells do, and their density may differ.", "film_alone": {"atoms_in_a_cell": {"O": 72, "Zr": 36}, "density_g_per_cm3": 5.51, "r²SCAN_permittivity_at_Γ_as_a_median_of_three_cells": {"static": 21.48, "optical": 4.61}, "gap_at_Γ_eV": {"r²SCAN": 4.1, "r²SCAN+rVV10": 4.09, "PBEsol": 3.59, "HSE06": 5.17, "DD-PBE0": 5.66}}, "definitions": "An energy of solution is that of moving one atom from its own crystal (hcp Mg, relaxed in each semilocal method on a dense mesh), or from the vacuum, to the lowest site found in a cell. Any electrons go to or from the middle of that method's gap. A real contact sets another Fermi level, and each eV higher adds the charge × 1 eV, so a negative energy needn't mean that the metal dissolves. A charge is the whole cell's, and needn't be the guest's oxidation state. Its images are corrected by Kumagai and Oba's scheme. Charges from 0 to +2 were tried. A learned potential relaxed over 100 starts in a cell, in its voids and its bonds, and at each charge r²SCAN relaxed the lowest few and some others. In cell 1 r²SCAN also started from low sites found there for Ru, W and Cu. In cell 2 r²SCAN also started from low sites found there for Sn, Pd and W. In cell 3 r²SCAN also started from low sites found there for Ir, Sn and Zn. The guest replaces no atom, so a slow reaction with the film could end lower. A charge has values only if r²SCAN leaves no loose electron, hole or spin in the film in at least half of the cells, though the film's own bonds may take up or give a pair of electrons. A level under 0 or over the gap lies in a band. Two of the film's atoms count as bonded up to 0.33 Å over their covalent radii's sum, unless both are Si, Ge, B or P and they share two or more N, O or C neighbours. A bond is listed as broken or made only if their distance also changes by over 0.5 Å, and a metal's contacts with metals, Si or Ge aren't listed.", "stablest_charge_at_mid-gap": {"r²SCAN": "+2", "r²SCAN+rVV10": "+2", "PBEsol": "+2", "HSE06": "+2", "DD-PBE0": "+2"}, "its_mean_energy_of_solution_eV": {"from_its_crystal": {"r²SCAN": -4.07, "r²SCAN+rVV10": -4.22, "PBEsol": -3.75}, "from_the_free_atom": {"r²SCAN": -5.78, "r²SCAN+rVV10": -6.04, "PBEsol": -5.46, "HSE06": -5.74, "DD-PBE0": -5.68}}, "methods_agree_on": {"the_sign_from_its_crystal": true, "the_sign_from_the_free_atom": true}, "by_charge": {"+2": {"mean_from_its_crystal_eV": {"r²SCAN": -4.07, "r²SCAN+rVV10": -4.22, "PBEsol": -3.75}, "mean_from_the_free_atom_eV": {"r²SCAN": -5.78, "r²SCAN+rVV10": -6.04, "PBEsol": -5.46, "HSE06": -5.74, "DD-PBE0": -5.68}, "r²SCAN_lowest_sites": {"cell 1": {"from_its_crystal_eV": -3.75, "charge_correction_in_that_eV": 0.31, "film's_bonds_changed": "none", "neighbours_Å": "O 1.94, O 1.99, O 2.04, O 2.14, O 2.21", "guest's_Bader_charge_e": 1.75, "cell's_moment_μB": 0, "atoms_within_3.6_Å_of_the_guest_xyz": "O -0.44 1.76 -0.70; O -1.27 -1.53 -0.03; O 1.47 -1.17 0.81; O -1.22 0.64 1.64; O -0.04 -0.26 -2.20; O 2.29 1.19 1.31; Zr 0.26 -3.12 0.28; Zr -2.19 -1.24 1.90; Zr -2.05 0.52 -2.35; O 2.52 1.49 -1.27; Zr 3.19 -0.26 0.00; Zr -1.73 2.61 0.68; O -2.99 1.28 -0.59; O 0.94 -2.77 -1.67; Zr 1.06 3.12 -1.17; O 2.91 -0.96 -1.88"}, "cell 2": {"from_its_crystal_eV": -4.32, "charge_correction_in_that_eV": 0.32, "film's_bonds_changed": {"made": {"Zr–O": 1}}, "neighbours_Å": "O 2.09, O 2.10, O 2.11, O 2.16, O 2.32, O 2.39", "guest's_Bader_charge_e": 1.77, "cell's_moment_μB": 0, "atoms_within_3.6_Å_of_the_guest_xyz": "O -1.06 1.65 0.72; O 0.36 -0.70 1.95; O -1.60 -1.19 -0.68; O 2.11 -0.45 -0.03; O 0.51 -0.57 -2.19; O 0.98 1.87 -1.13; Zr 2.37 -0.40 2.05; Zr -1.57 -0.82 -2.68; Zr -0.34 3.27 -0.42; O 2.36 1.78 1.49; Zr 2.31 -1.67 -1.73; O 0.82 -3.07 -1.34; Zr 3.07 1.49 -0.66; Zr 1.16 1.15 -3.20; Zr -2.58 1.44 2.04"}, "cell 3": {"from_its_crystal_eV": -4.14, "charge_correction_in_that_eV": 0.09, "film's_bonds_changed": {"broken": {"Zr–O": 11}, "made": {"Zr–O": 11}}, "neighbours_Å": "O 1.94, O 1.98, O 2.16, O 2.26, O 2.29, O 2.37", "guest's_Bader_charge_e": 1.76, "cell's_moment_μB": 0, "atoms_within_3.6_Å_of_the_guest_xyz": "O 0.85 -0.05 1.74; O 1.37 -1.24 -0.71; O -0.48 -0.08 -2.10; O 0.20 2.17 -0.63; O -1.71 0.81 1.29; O -1.04 -1.88 0.99; Zr -1.58 1.73 -1.78; Zr 0.41 -2.06 -2.32; Zr -0.31 1.22 3.00; Zr 0.50 -2.00 2.57; Zr -2.72 -0.84 2.02; O 2.19 1.18 -2.53; O -3.26 0.52 -1.33; O 3.01 1.79 0.66"}}}}, "charges_with_no_value": {"0": "In r²SCAN an electron lies in the film, away from the guest, in most or all of the cells.", "+1": "In r²SCAN an electron lies in the film, away from the guest, in most or all of the cells."}, "run_times": ["the guest's starting places, by geometry alone, 3 runs: 7 s each on 4 vCPUs (Intel Xeon).", "relaxations with a learned potential, and not DFT, 18 runs (109 atoms): 6 to 26 s each on one shared H100.", "relaxations at each charge, in r²SCAN at the searches' cutoff, in our DFT code, 3 runs (109 atoms): 603 to 1,529 s each on 8 vCPUs (AMD EPYC, AMD EPYC 9755, Intel Xeon).", "relaxations at each charge, in r²SCAN at the searches' cutoff, in our DFT code, 4 runs (109 atoms): 7 to 351 s each on 4 vCPUs (AMD EPYC 9755, Intel Xeon).", "single points in r²SCAN, then r²SCAN+rVV10, then PBEsol, with the search for lower states, in our DFT code, 6 runs (108 to 109 atoms): 92 to 163 s each on 8 vCPUs (AMD EPYC).", "single points in HSE06, then DD-PBE0, with the search for lower states, in our DFT code, 3 runs (108 atoms): 14 to 18 s each on one H200.", "relaxations of the film with the guest taken out, in r²SCAN at the searches' cutoff, in our DFT code, 3 runs (108 atoms): 177 to 383 s each on 4 vCPUs (AMD EPYC, Intel Xeon).", "single points in HSE06, then DD-PBE0, with the search for lower states, in our DFT code, 3 runs (109 atoms): 15 to 21 s each on one H100.", "single points in r²SCAN, with the search for lower states, in our DFT code (108 atoms): 85 s on 8 vCPUs (AMD EPYC 9755).", "the free atom in r²SCAN, in our DFT code (1 atoms): 39 s on 8 vCPUs (AMD EPYC).", "the free atom in r²SCAN+rVV10, in our DFT code (1 atoms): 51 s on 8 vCPUs (AMD EPYC).", "the free atom in PBEsol, in our DFT code (1 atoms): 7 s on 8 vCPUs (AMD EPYC).", "the free atom in HSE06, in our DFT code (1 atoms): 27 s on 8 vCPUs (AMD EPYC).", "the free atom in DD-PBE0, in our DFT code (1 atoms): 57 s on 8 vCPUs (Intel Xeon).", "the guest's own crystal, relaxed in r²SCAN, in our DFT code (2 atoms): 18 s on 8 vCPUs (AMD EPYC).", "the guest's own crystal, relaxed in r²SCAN+rVV10, in our DFT code (2 atoms): 13 s on 8 vCPUs (AMD EPYC).", "the guest's own crystal, relaxed in PBEsol, in our DFT code (2 atoms): 9 s on 8 vCPUs (AMD EPYC)."]}